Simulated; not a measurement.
{"formula": "Bi2NiGeO6", "space_group": "R3", "property": "Bader charges", "method": {"name": "r²SCAN+U (U = 2.4 eV on Ni), with Bader's analysis of the density", "program": "our DFT code", "known_error": "In our tests on over 100 crystals, our DFT code's and VASP's mean charges of an element differed by 0.01 e in the median, and by about 0.3 e at most, in perchlorates, where our DFT code's match a calculation with all the electrons."}, "notes": ["A Bader charge is not an oxidation state: in a salt it's usually smaller, and in an alloy it also counts how the atoms share the space.", "Our own script averages the atoms' charges, and gives any maximum of the density on a bond between two like atoms of a non-metal or metalloid to those atoms.", "The values leave out spin–orbit coupling.", "The remaining notes are on the crystal's structure and ground state.", "In our tests on oxides of divalent Mn or Ni, the gap in r²SCAN with a U was mostly too narrow, by up to 1.8 eV.", "With spin–orbit coupling a gap in r²SCAN+U is usually too narrow, so it needn't be nearer the real one than the gap without.", "r²SCAN+U can choose the wrong magnetic order, or give one to a crystal that really has none."], "structure": {"cell": {"a": 5.524, "c": 13.636}, "sites": [["Bi", "3a", 0, 0, 0], ["Bi", "3a", 0, 0, 0.5005], ["Ni", "3a", 0, 0, 0.2257], ["Ge", "3a", 0, 0, 0.721], ["O", "9b", 0.0006, 0.441, 0.4559], ["O", "9b", 0.115, 0.7487, 0.2945]], "relaxed_in": "r²SCAN+U (U = 2.4 eV on Ni)", "starting_structure": "a calculated one from the Alexandria database"}, "values": {"mean_charges_e": {"Bi": 1.96, "Ni": 1.35, "Ge": 2.5, "O": -1.3}, "mean_basin_volumes_Å3": {"Bi": 17.3, "Ni": 8.7, "Ge": 6.2, "O": 11.8}}, "ground_state": {"method": "r²SCAN+U", "program": "our DFT code", "energy_above_hull_meV_per_atom": 66, "magnetic_order": "antiferromagnetic"}, "run_times": {"this_property": ["Our DFT code, r²SCAN+U single point with Bader charges (20 atoms, 200 k-points, spin-polarised): 1.9 min on 16 vCPUs (AMD EPYC)."]}}